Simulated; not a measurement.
{"material": "amorphous Y₀.₇La₀.₃O₁.₅ on 4H-SiC", "family": "amorphous insulators on GaN and silicon carbide", "design": {"channel": "4H-SiC", "host": "Y", "guest": "La", "share": 0.3, "nitrogen": 0}, "what": "one cell of amorphous Y₀.₇La₀.₃O₁.₅", "formula": "La12Y28O60", "method": "Quenched from the melt with the learned potential PET-MAD, which also gave the vibrations, and relaxed with its cell in r²SCAN (our DFT code). The gap with vibrations is from one snapshot, so its difference from the gap at rest is noisy. A gap is at Γ. It passes over one filled level for every 20 anions, and up to as many empty ones that are spread over fewer than ten atoms. The optical permittivity is from r²SCAN in VASP.", "check_against_measurements": {"summary": "Barriers for holes were compared with 18 photoemission values from three groups, mostly of simple oxides on GaN. A change of insulator within one group's values was 0.63 eV off, against 1.03 eV for predicting no change, but among the metal oxides alone it was hardly better than predicting no change. Barriers for electrons failed the same check (1.6 eV off, no better than no change), and oxynitrides, the interface's own dipole and the other properties are unchecked.", "properties": {"barrier for holes": {"bar": "missed, with an error in a change of 0.63 eV, where 0.5 was allowed and predicting no change gives 1.03", "least_change_taken_as_resolved": "0.65 eV"}}, "failed": {"barrier for electrons": "an error in a change of 1.63 eV, against a bar of 0.50 and 1.60 for predicting no change"}}, "known_limit": "Against 12 measured cases on GaN and SiC, ten of this method's conduction edges were within about 0.8 eV, as often high as low. MgO's was about 3 eV too low, and that of an oxide of Al and Ti 1.5 eV too high. So a change in the barrier for electrons between insulators was no better than predicting none.", "caveats": ["By our own rule, a cell is partly crystallised if its cations' strongest Bragg peak is over half a perfect crystal's. Glassy ones have 0.15 to 0.4 of it, and some lie between.", "The hybrid's gaps of these glasses can miss those of real films by about 2 eV either way. Silica's is 9.9 eV against a measured 8.9 (Afanas'ev and Stesmans, 2000), and MgO's barriers on GaN are 2.3 eV for holes and 0.1 for electrons, against a measured 1.2 and 2.8 (Supardan and colleagues, 2019)."], "quench_ps": 14.4, "partly_crystallised": false, "density_g_cm3": 5.34, "optical_permittivity_zz": 3.944, "gap_ev": {"r2scan": 3.925, "hse06": 4.901, "dielectric_dependent_pbe0": 5.669, "dielectric_dependent_pbe0_with_vibrations": 5.264}, "cations": {"La": {"anions_around": 6.417, "median_bond_angstrom": 2.463}, "Y": {"anions_around": 6.071, "median_bond_angstrom": 2.286}}, "largest_force_left_ev_angstrom": 0.052, "structure_from_learned_potential": {"lattice_angstrom": [[11.697, 0.0, 0.0], [0.0, 11.697, 0.0], [0.0, 0.0, 11.697]], "sites_fractional": [["O", 0.8591, 0.2696, 0.1933], ["La", 0.4155, 0.594, 0.4017], ["Y", 0.308, 0.0639, 0.47], ["La", 0.7826, 0.2304, 0.0141], ["O", 0.1663, 0.2473, 0.7637], ["O", 0.331, 0.9548, 0.0567], ["O", 0.8152, 0.9505, 0.3195], ["La", 0.893, 0.7558, 0.7573], ["La", 0.046, 0.3597, 0.1178], ["Y", 0.1471, 0.8609, 0.3482], ["O", 0.1209, 0.7411, 0.7302], ["O", 0.6029, 0.3597, 0.5746], ["Y", 0.2573, 0.8572, 0.8999], ["Y", 0.2599, 0.0736, 0.1894], ["O", 0.224, 0.5048, 0.739], ["O", 0.7869, 0.7737, 0.548], ["O", 0.9084, 0.6535, 0.9253], ["O", 0.0954, 0.9459, 0.8887], ["Y", 0.8736, 0.608, 0.1032], ["O", 0.8718, 0.0493, 0.0971], ["Y", 0.9791, 0.3348, 0.8048], ["La", 0.0648, 0.5879, 0.3389], ["O", 0.2867, 0.9751, 0.7492], ["O", 0.8304, 0.3785, 0.4805], ["O", 0.0922, 0.001, 0.221], ["Y", 0.8847, 0.9377, 0.507], ["O", 0.8911, 0.4004, 0.9758], ["Y", 0.935, 0.1062, 0.2708], ["O", 0.4126, 0.1854, 0.5752], ["Y", 0.5696, 0.3034, 0.7844], ["O", 0.5384, 0.4329, 0.2959], ["O", 0.2368, 0.6746, 0.9539], ["Y", 0.4637, 0.8462, 0.2016], ["O", 0.7053, 0.0007, 0.5371], ["O", 0.356, 0.4671, 0.0176], ["O", 0.7973, 0.7649, 0.1501], ["O", 0.2501, 0.6795, 0.5056], ["Y", 0.7481, 0.2166, 0.5636], ["O", 0.7149, 0.5075, 0.1179], ["O", 0.0632, 0.2518, 0.3041], ["O", 0.7097, 0.6513, 0.7524], ["Y", 0.4986, 0.2977, 0.433], ["Y", 0.4632, 0.0505, 0.6989], ["O", 0.5466, 0.5927, 0.931], ["Y", 0.3724, 0.5691, 0.848], ["O", 0.7678, 0.8549, 0.8838], ["La", 0.746, 0.3946, 0.2962], ["O", 0.5895, 0.9103, 0.7339], ["O", 0.3226, 0.9416, 0.3099], ["La", 0.7181, 0.5192, 0.596], ["O", 0.2021, 0.4577, 0.24], ["O", 0.9047, 0.1221, 0.4538], ["Y", 0.6521, 0.0245, 0.3521], ["O", 0.5543, 0.8565, 0.0214], ["O", 0.5661, 0.6413, 0.5142], ["O", 0.1053, 0.4457, 0.4848], ["O", 0.8727, 0.5637, 0.2938], ["O", 0.6845, 0.068, 0.9426], ["O", 0.9851, 0.7771, 0.399], ["Y", 0.1198, 0.5836, 0.6211], ["O", 0.7436, 0.3875, 0.7545], ["O", 0.0562, 0.5681, 0.1067], ["O", 0.3541, 0.4156, 0.4756], ["O", 0.5786, 0.015, 0.1807], ["O", 0.1652, 0.9463, 0.5237], ["Y", 0.2247, 0.3269, 0.3636], ["Y", 0.0002, 0.2823, 0.4956], ["Y", 0.2565, 0.5983, 0.125], ["Y", 0.0795, 0.5818, 0.8955], ["O", 0.4361, 0.652, 0.1937], ["La", 0.7804, 0.743, 0.3412], ["Y", 0.5284, 0.4944, 0.1006], ["O", 0.1159, 0.403, 0.9361], ["La", 0.2826, 0.2973, 0.9221], ["O", 0.6592, 0.2101, 0.3872], ["La", 0.5028, 0.0598, 0.0039], ["O", 0.9755, 0.5257, 0.7337], ["O", 0.6075, 0.3368, 0.9722], ["La", 0.0949, 0.063, 0.7107], ["Y", 0.5848, 0.7667, 0.8579], ["O", 0.1733, 0.1881, 0.0631], ["Y", 0.7423, 0.9164, 0.0628], ["O", 0.2001, 0.7096, 0.263], ["O", 0.5835, 0.8408, 0.3557], ["O", 0.4241, 0.9275, 0.553], ["O", 0.3472, 0.1882, 0.3219], ["O", 0.4093, 0.3921, 0.774], ["O", 0.437, 0.1644, 0.8517], ["Y", 0.0367, 0.0575, 0.0134], ["O", 0.396, 0.7515, 0.7855], ["O", 0.9143, 0.9555, 0.6913], ["O", 0.9315, 0.2262, 0.6587], ["Y", 0.2799, 0.8189, 0.6291], ["Y", 0.7468, 0.0096, 0.772], ["La", 0.7389, 0.5127, 0.8987], ["O", 0.6407, 0.1503, 0.7079], ["Y", 0.5986, 0.8283, 0.5562], ["O", 0.1819, 0.209, 0.522], ["O", 0.9471, 0.1725, 0.9018], ["Y", 0.2858, 0.3355, 0.6388]]}, "structure_after_r2scan": {"lattice_angstrom": [[11.395, -0.185, -0.071], [-0.185, 11.553, 0.266], [-0.071, 0.266, 12.094]], "sites_fractional": [["O", 0.8766, 0.2869, 0.2074], ["La", 0.4749, 0.5892, 0.3739], ["Y", 0.3114, 0.0753, 0.4954], ["La", 0.7599, 0.2487, 0.049], ["O", 0.156, 0.2554, 0.7532], ["O", 0.3221, 0.9659, 0.0929], ["O", 0.8024, 0.9546, 0.3159], ["La", 0.8761, 0.7664, 0.7568], ["La", 0.0563, 0.3669, 0.1119], ["Y", 0.1527, 0.8653, 0.3718], ["O", 0.0862, 0.7312, 0.7287], ["O", 0.6242, 0.3403, 0.5645], ["Y", 0.2773, 0.8801, 0.9257], ["Y", 0.2425, 0.1003, 0.2149], ["O", 0.219, 0.524, 0.729], ["O", 0.788, 0.7687, 0.5524], ["O", 0.9036, 0.6405, 0.9138], ["O", 0.1012, 0.9449, 0.9058], ["Y", 0.8768, 0.6183, 0.0975], ["O", 0.8726, 0.0688, 0.1088], ["Y", 0.9695, 0.3217, 0.8093], ["La", 0.0874, 0.6017, 0.3399], ["O", 0.2772, 0.9578, 0.7539], ["O", 0.8448, 0.372, 0.4757], ["O", 0.0848, 0.9971, 0.2357], ["Y", 0.8868, 0.9316, 0.5051], ["O", 0.8861, 0.3751, 0.966], ["Y", 0.9382, 0.113, 0.2772], ["O", 0.419, 0.1999, 0.5988], ["Y", 0.5514, 0.2866, 0.7315], ["O", 0.5345, 0.4264, 0.2848], ["O", 0.2557, 0.6893, 0.9379], ["Y", 0.4116, 0.847, 0.2267], ["O", 0.6981, 0.9906, 0.5169], ["O", 0.3446, 0.4692, 0.014], ["O", 0.7938, 0.7634, 0.153], ["O", 0.202, 0.7067, 0.4965], ["Y", 0.7447, 0.1835, 0.5504], ["O", 0.7227, 0.4914, 0.1049], ["O", 0.1067, 0.2328, 0.274], ["O", 0.6996, 0.6537, 0.7481], ["Y", 0.502, 0.2945, 0.4308], ["Y", 0.4715, 0.0196, 0.7335], ["O", 0.5474, 0.5981, 0.9381], ["Y", 0.3808, 0.5748, 0.8356], ["O", 0.7658, 0.8634, 0.9127], ["La", 0.7524, 0.4094, 0.307], ["O", 0.6308, 0.906, 0.7295], ["O", 0.3218, 0.9652, 0.336], ["La", 0.7564, 0.4967, 0.6019], ["O", 0.2017, 0.4746, 0.2411], ["O", 0.9165, 0.1214, 0.4573], ["Y", 0.6298, 0.0058, 0.3473], ["O", 0.4701, 0.9168, 0.9058], ["O", 0.6697, 0.5698, 0.4252], ["O", 0.1133, 0.449, 0.4861], ["O", 0.8964, 0.5677, 0.2776], ["O", 0.681, 0.0799, 0.9645], ["O", 0.9783, 0.7829, 0.4003], ["Y", 0.0952, 0.5872, 0.6157], ["O", 0.7157, 0.3789, 0.7716], ["O", 0.0675, 0.58, 0.0797], ["O", 0.3723, 0.4287, 0.4727], ["O", 0.5732, 0.9628, 0.1718], ["O", 0.1588, 0.9545, 0.5357], ["Y", 0.2294, 0.3401, 0.3686], ["Y", 0.0027, 0.2791, 0.5208], ["Y", 0.2635, 0.6086, 0.1137], ["Y", 0.0861, 0.5921, 0.8847], ["O", 0.4439, 0.651, 0.1872], ["La", 0.7835, 0.7334, 0.3447], ["Y", 0.5237, 0.4744, 0.0986], ["O", 0.1106, 0.4063, 0.9228], ["La", 0.2826, 0.3007, 0.9117], ["O", 0.6523, 0.1938, 0.3774], ["La", 0.4907, 0.0891, 0.0184], ["O", 0.9468, 0.5023, 0.7089], ["O", 0.5561, 0.2936, 0.0474], ["La", 0.0912, 0.0526, 0.7296], ["Y", 0.5881, 0.7774, 0.8576], ["O", 0.1745, 0.1893, 0.0541], ["Y", 0.7444, 0.9293, 0.0859], ["O", 0.2285, 0.7393, 0.2505], ["O", 0.5541, 0.8104, 0.38], ["O", 0.4252, 0.9331, 0.5731], ["O", 0.354, 0.1999, 0.3444], ["O", 0.4092, 0.4022, 0.768], ["O", 0.4316, 0.1647, 0.8465], ["Y", 0.0369, 0.0546, 0.021], ["O", 0.431, 0.7296, 0.7303], ["O", 0.9077, 0.9603, 0.6879], ["O", 0.908, 0.2212, 0.6633], ["Y", 0.2736, 0.8137, 0.6368], ["Y", 0.7746, 0.0365, 0.8092], ["La", 0.7323, 0.5144, 0.8922], ["O", 0.6491, 0.1323, 0.7075], ["Y", 0.6019, 0.8285, 0.5751], ["O", 0.1879, 0.2225, 0.5215], ["O", 0.9434, 0.1355, 0.881], ["Y", 0.2806, 0.3546, 0.6322]]}, "run_times": ["r²SCAN and HSE06 on the channel's crystal in our DFT code (8 atoms): 8 s on 16 vCPUs (Intel Xeon).", "melt, quench and vibrations of the glass with PET-MAD, 6 runs (100 atoms): 832 to 2,597 s each on 4 vCPUs (AMD EPYC, Intel Xeon).", "r²SCAN relaxation of the glass in our DFT code, 6 runs (100 atoms): 227 to 1,230 s each on 16 vCPUs (AMD EPYC, Intel Xeon).", "levels of the glass in our DFT code, once with HSE06 and twice with dielectric-dependent PBE0, 6 runs (100 atoms): 257 to 432 s each on 16 vCPUs (AMD EPYC, Intel Xeon).", "melt and quench of the insulator on the channel with PET-MAD, 10 runs (270 atoms): 1,008 to 3,319 s each on 16 vCPUs (AMD EPYC).", "r²SCAN relaxation of the stack in our DFT code, 10 runs (366 atoms): 170 to 353 s each on 16 vCPUs (AMD EPYC, Intel Xeon)."]}